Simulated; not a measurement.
{"formula": "La2AuC2", "space_group": "C2/c", "property": "orbital make-up of the electronic states", "method": {"name": "r²SCAN, with Löwdin's projections of the states", "program": "our DFT code", "known_error": "In our tests on 61 crystals, our DFT code and VASP agreed within 0.05 eV on a centre and 1 point on a share nine times in ten, but another choice of orbitals often changes a share by 10 to 60% of itself, and typically moves a centre by 0.1 eV, or by 0.3 for an early metal's d and 0.7 for a metal's p."}, "notes": ["Our DFT code projects the states on free atoms' orbitals, made orthogonal by Löwdin's method, and our own script averages over energy, so counts and shares are approximate.", "A shell's centre is the mean energy of the middle 80% of its filled states, over all its element's atoms, and its marks are the means around their 10% and 90% points. Its count includes its share of the bonds, so a formally empty shell has one too.", "Energies are from the Fermi level, and states are counted down to −12 eV, or −17 for La 5d and C 2p. A shell may have gaps between its marks, so its centre is a mean and needn't be a level. Weight in a distant band can pull a mark far out, and the centre too.", "Densities of states are of both spins, and are converged to about 5%, except beside narrow peaks and in dips. Those at the Fermi level are averaged over about 0.1 eV, so beside a steep edge they take in its tail.", "The rest of the states lies in shells that aren't named, such as most elements' outer s, or in no orbital, as between the atoms. Most metals' empty p shells aren't projected on, so their neighbours' counts and shares take in part of that weight.", "The d shell of La is wide enough to take in part of the neighbours' states, so its weight in the filled states and at the Fermi level can be too high.", "The f shell of La is empty in the free atom, so its count is mixed in from other states, and its weight in the filled states and at the Fermi level depends much on the projection.", "These states are calculated without spin–orbit coupling, which would split Au 5d."], "values": {"filled_shells": {"La 5d": {"electrons_per_atom": 2.0, "centre_eV": -2.75, "lower_mark_eV": -6.5, "upper_mark_eV": -0.2}, "La 4f": {"electrons_per_atom": 0.2, "centre_eV": -2.61, "lower_mark_eV": -5.5, "upper_mark_eV": -0.2}, "Au 5d": {"electrons_per_atom": 9.6, "centre_eV": -4.68, "lower_mark_eV": -5.0, "upper_mark_eV": -4.2}, "C 2p": {"electrons_per_atom": 3.0, "centre_eV": -4.22, "lower_mark_eV": -9.2, "upper_mark_eV": -1.7}}, "states_at_the_fermi_level_per_eV_per_atom": 0.55, "mean_states_per_eV_per_atom_in_ranges_from_the_fermi_level": {"−1.5 to 0 eV": 0.4, "−0.3 to 0 eV": 0.62, "0 to 0.3 eV": 0.51, "0 to 1.5 eV": 0.64}, "shares_at_the_fermi_level_percent": {"La 5d": 57, "C 2p": 18, "La 4f": 7, "Au 5d": 2, "the rest": 16}, "states_at_the_fermi_level_per_eV_per_atom_of_its_element": {"La 5d": 0.78, "La 4f": 0.094, "Au 5d": 0.05, "C 2p": 0.25}}, "structure": {"cell": {"a": 14.647, "b": 4.279, "c": 7.149, "beta": 102.77}, "sites": [["La", "8f", 0.1446, 0.1763, 0.1355], ["Au", "4e", 0, 0.6635, 0.25], ["C", "8f", 0.227, 0.3687, 0.5271]], "relaxed_in": "r²SCAN", "starting_structure": "a calculated one from the Alexandria database"}, "ground_state": {"method": "r²SCAN", "program": "our DFT code", "energy_above_hull_meV_per_atom": 29, "magnetic_order": "none"}, "notes_on_the_results": {"notes": ["Within 1.5 eV of the Fermi level the density of states, per eV and atom and averaged over about 0.1 eV, is highest (0.97) at +1.30 eV. Within 1.5 eV of the Fermi level it is lowest (0.060) at the lower end of that range."]}, "run_times": {"this_property": ["Our DFT code, r²SCAN single point with density of states (10 atoms, 405 k-points, 2,560-point k-mesh for the density of states): 60 s on 16 vCPUs (AMD EPYC)."]}}